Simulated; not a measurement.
{"formula": "MgNiPt2", "space_group": "Cmmm", "property": "magnetocrystalline anisotropy and orbital moments", "method": {"name": "r²SCAN with spin–orbit coupling, in the projected form, by second variation, summed by tetrahedra", "program": "dft", "known_error": "On 20 ferromagnetic metals in our tests, given their measured structures and orders, it had the measured easy direction for 16 and the anisotropy constant within a factor of two for 10, but another order can reverse its sign. r²SCAN has no unique form for spins that can tilt. On 60 random magnets with small cells, in the DFT code but with smearing, older PAW data and coarser k-meshes, the spin–orbit part in its multicollinear form, which we trust less, differed from the projected form's by a median of 21%, and had the other sign for 6. In the projected form, second variation came within 10% of self-consistent runs for 56 of the 58 of those that had both."}, "notes": ["The anisotropy field is 2K/M, the magnetic hardness is √(K/μ₀M²), and the bound on the energy product is for a coercivity as large as that field.", "With so heavy an element, second variation can be a third off a self-consistent result.", "The anisotropy is for 0 K, and includes the dipolar energy. We haven't tested the orbital moments against measurements.", "The remaining notes are on the crystal's structure and ground state.", "r²SCAN can give a metal moments that are too large, or that the real one lacks, and can choose the wrong order."], "caution": "The crystal's structure or ground state is in some doubt; see the notes after the results.", "structure": {"cell": {"a": 5.598, "b": 7.122, "c": 2.831}, "sites": [["Mg", "2a", 0, 0, 0], ["Ni", "2b", 0.5, 0, 0], ["Pt", "4f", 0.25, 0.25, 0.5]], "relaxed_in": "r²SCAN", "starting_structure": "a calculated one from the Alexandria database"}, "values": {"anisotropy_constant_MJ_per_m3": 1.69, "anisotropy_energy_meV_per_magnetic_atom": 0.59, "easy_axis": "c", "hard_axis": "a", "direction_is_clear_of_the_k_point_error": true, "anisotropy_field_T": 18, "magnetic_hardness_parameter": 6.26, "bound_on_the_energy_product_kJ_per_m3": 11, "spin_magnetisation_T": 0.23, "orbital_moments_μB": {"spins along c": {"Ni": 0.034, "Pt": 0.043}, "spins along b": {"Ni": 0.047, "Pt": 0.041}}}, "ground_state": {"method": "r²SCAN", "program": "dft", "energy_above_hull_meV_per_atom": 41, "magnetic_order": "ferromagnetic", "kind_of_order_is_decided_in_this_method": false}, "notes_on_the_results": {"notes": ["Spin–orbit coupling is added to the collinear state by second variation. In r²SCAN the spin moments within atomic spheres are Ni 0.90, Pt 0.16 μB.", "The easiest direction is c. Spins along b cost 0.59 meV per magnetic atom more, and along a, the hardest, 1.99. The barrier between the first two is K = 1.69 MJ/m³, to within about 0.19 from the k-points and how they are summed.", "In meV per magnetic atom, the energy along b less that along c is made of +0.50 from spin–orbit coupling in second variation with smearing, +0.09 from removing the smearing and +0.00 from the dipolar fields between the atoms (without a sample's shape). Half the change in each element's spin–orbit energy is Mg +0.00, Ni −0.66, Pt +1.13. That splits what two elements cause together equally between them, and would add up to the first part if second order were exact.", "Orbital moments are means over a site's atoms, projected on orthogonalised (Löwdin) atomic orbitals, in second variation, and positive where parallel to the atom's spin.", "The dipolar part is summed over the spin density of the run without spin–orbit coupling. It leaves out each atom's field on itself, taking an atom to be all the points that lie nearest to it.", "In its projected form, r²SCAN sees the spin density only along the direction that is being tested, so a tilt of the spins away from that direction has no exchange field.", "The finest k-mesh has 18,522 points. The directions' energies are summed on it by tetrahedra, which have no smearing but converge more slowly with the k-mesh. The density, the spin and orbital moments and the elements' shares have a Gaussian smearing of 0.1 eV. The PAW data and the cutoff, of 627 eV, are the defaults of the DFT code.", "The remaining notes are on the crystal's structure and ground state.", "The magnetic order is undecided, since the lowest states are too close to rank with confidence."]}, "run_times": {"this_property": ["r²SCAN single point (4 atoms, 686 k-points, spin-polarised): 55 s on 4 vCPUs (Intel Xeon).", "NumPy and SciPy, dipolar sum over the spin density: 4 s on 4 vCPUs (Intel Xeon).", "r²SCAN single point with force-theorem magnetic anisotropy, continued from the converged state, 2 runs (4 atoms, 686 k-points, spin-polarised): 2.4 min (5,488-point k-mesh for the non-self-consistent bands) and 4.3 min (18,522-point k-mesh for the non-self-consistent bands) on 4 vCPUs (Intel Xeon).", "Together these used 31 vCPU-minutes."]}}